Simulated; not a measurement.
{"property": "energy of a planar fault", "host": "Y", "host_structure": "hcp", "fault": "inclusion of four cubically stacked layers on (0 0 0 1)", "series": ["The inclusion of four cubically stacked layers on (0 0 0 1) in hcp crystals", "Planar faults in hcp Y"], "definition": "The energy is the excess over the perfect crystal, for each unit of the fault's area. The energy is the whole inclusion's, with both its faces.", "method": "r²SCAN, with plane waves and PAW, in a periodic cell of 10 atoms with no vacuum, and one fault in its 29 Å. The stacking defines the structure, so none was searched for. The atoms and the cell relaxed along the normal, keeping the threefold symmetry. The plane waves faded out smoothly about a cutoff of 300 eV, with Gaussian smearing of 0.2 eV, and energies are taken to zero width. It was relaxed on 17×17×2 (generalised) k-points, and its energy is on 30×30×6 (generalised). r²SCAN gives the perfect crystal a moment of up to 0.64 μB an atom, though it isn't a magnet, so every run was without spin. PBEsol, RPBE and LDA repeated it as single points on r²SCAN's structures, at 300, 300 and 300 eV. The structures were scaled by 0.978 for PBEsol, 1.006 for RPBE and 0.963 for LDA, which brings the pure host to that functional's own volume. There is no spin–orbit coupling, and no vibration or temperature. Neighbours are listed out to 4.34 Å, or to 1.22 times the nearest one's distance if that is more.", "known_errors": "Against measured intrinsic faults in eight fcc metals, three of them from compilations, the median error was 7% (11 mJ/m²) in r²SCAN, 9% in PBEsol and 21% in RPBE. Other stackings weren't checked, nor any hcp metal but Co. Cells half as long again moved 14 faults' energies by 1.2 mJ/m² (0.5%) on average, and at most by 9 (2.5%). A metal's expansion is an estimate, corrected by the finer mesh's stress and a guessed stiffness, and can differ by 0.05 Å from its relaxed structure's.", "fault_energy_mJ_per_m2": {"r2SCAN": 297, "PBEsol": 145, "RPBE": 221, "LDA": 75.9}, "agreement": "The methods agree on the sign. They span 221, or 120% of their mean size.", "at_the_fault_r2SCAN": {"energy_for_each_cell_of_the_plane_meV": 217.6, "area_of_that_cell_ang2": 11.74, "on_the_coarser_mesh_mJ_per_m2": 297, "expansion_along_the_normal_ang": 0.24, "before_relaxing_mJ_per_m2": 310, "layers_by_cubic_or_hexagonal_stacking": "hhhcccchhh", "nearest_inequivalent_atoms": [{"element": "Y", "height_ang": -4.38, "stacking": "cubic", "neighbours_ang": "3 Y at 3.584, 3 Y at 3.616, 6 Y at 3.682"}, {"element": "Y", "height_ang": -1.46, "stacking": "cubic", "neighbours_ang": "3 Y at 3.607, 3 Y at 3.616, 6 Y at 3.682"}]}, "perfect_crystal_r2SCAN": {"space_group": "P6_3/mmc (194)", "unstrained_cell_to_which_the_indices_refer": {"a_ang": 3.682, "b_ang": 3.682, "c_ang": 5.712, "alpha": 90.0, "beta": 90.0, "gamma": 120.0}, "bulk_modulus_at_fixed_shape_and_sites_GPa": 40, "atoms": [{"element": "Y", "neighbours_ang": "6 Y at 3.561, 6 Y at 3.682"}]}, "structure_r2SCAN": {"space_group": "R-3m (166)", "cell_ang": [[3.682, 0.0, 0.0], [1.841, 3.189, 0.0], [-1.841, 1.063, 28.803]], "atoms_ang": ["Y 0.000 0.000 -0.121", "Y 1.841 1.063 2.737", "Y 1.841 3.189 5.585", "Y 1.841 1.063 8.470", "Y 3.682 2.126 11.396", "Y 1.841 3.189 14.310", "Y 1.841 1.063 17.235", "Y 0.000 2.126 20.121", "Y 1.841 1.063 22.969", "Y 0.000 2.126 25.827"]}, "run_times": ["r²SCAN relaxation of the perfect crystal, in the DFT code (2 atoms): 30 s on 8 vCPUs (AMD EPYC).", "r²SCAN relaxation of a fault, with single points of it and of the perfect crystal, in the DFT code (10 atoms): 94 s on 16 vCPUs (Intel Xeon).", "PBEsol search for the perfect crystal's volume, in the DFT code (2 atoms): 18 s on 8 vCPUs (Intel Xeon).", "PBEsol single points on r²SCAN's structures, in the DFT code (10 atoms): 18 s on 16 vCPUs (AMD EPYC).", "RPBE search for the perfect crystal's volume, in the DFT code (2 atoms): 19 s on 8 vCPUs (Intel Xeon).", "RPBE single points on r²SCAN's structures, in the DFT code (10 atoms): 24 s on 16 vCPUs (AMD EPYC).", "LDA search for the perfect crystal's volume, in the DFT code (2 atoms): 19 s on 8 vCPUs (Intel Xeon).", "LDA single points on r²SCAN's structures, in the DFT code (10 atoms): 53 s on 16 vCPUs (Intel Xeon)."]}